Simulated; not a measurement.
{"formula": "FeGeF6", "space_group": "P-1", "property": "relaxed structure and formation energy", "method": {"name": "r²SCAN+U (U = 2.5 eV on Fe)", "program": "dft", "known_error": "On oxides and halides with a U in our tests, it missed measured formation enthalpies by 0.03 eV per atom and volumes by 1% on average. Its competing phases and elements may have used any of our builds. Put on one zero, their energies agreed within 0.13 meV per atom in nine of ten, but about one magnetic run in fifty ended in another state."}, "notes": ["The hull is built from a list of measured and predicted phases of these elements, in the same method. Most of those were relaxed by a learned potential and then loosely by DFT, which in a few left the potential's cell as it was.", "The energies of the metals with a U, and of O₂, F₂ and Cl₂, each have a shift that is fitted to measured formation enthalpies.", "In our tests on fluorides of Cr and Co, the method favoured the metal's higher valence by about 0.2 eV per metal atom, which bears on the energy above the hull.", "A label such as F1 counts that element's sites, in the structure's order.", "The formation energy is relative to Fe's fitted energy, diamond Ge and F₂'s fitted energy.", "Our list of phases has no other structure of this formula, so none was compared.", "Its gap is called direct or indirect in the zone of the magnetic cell, which is twice as large as the crystal's primitive cell and folds its bands.", "In our tests on five chlorides and bromides, the gap in r²SCAN with a U was up to 1.5 eV too narrow. We have tested no fluoride, whose gap may be several eV too narrow.", "r²SCAN+U can choose the wrong magnetic order, or give one to a crystal that really has none."], "caution": "Some of these results are doubtful; see the notes after them.", "structure": {"cell": {"a": 4.952, "b": 4.975, "c": 5.347, "alpha": 62.94, "beta": 62.58, "gamma": 61.02}, "sites": [["Fe", "1a", 0, 0, 0], ["Ge", "1h", 0.5, 0.5, 0.5], ["F", "2i", 0.1418, 0.391, 0.7349], ["F", "2i", 0.267, 0.852, 0.276], ["F", "2i", 0.4024, 0.7268, 0.731]], "relaxed_in": "r²SCAN+U (U = 2.5 eV on Fe)", "before_relaxation": {"source": "a calculated one from the Alexandria database", "space_group": "P-1", "cell": {"a": 5.083, "b": 5.127, "c": 5.432, "alpha": 62.6, "beta": 62.24, "gamma": 60.84}, "sites": [["Fe", "1a", 0, 0, 0], ["Ge", "1h", 0.5, 0.5, 0.5], ["F", "2i", 0.1511, 0.3818, 0.7357], ["F", "2i", 0.2649, 0.8421, 0.2738], ["F", "2i", 0.3904, 0.7295, 0.7303]]}}, "values": {"formation_energy_eV_per_atom": -2.645, "energy_above_hull_meV_per_atom": 0, "band_gap_eV": 2.89, "gap_is_direct": true, "least_direct_gap_eV": 2.89, "density_g_per_cm3": 4.12, "volume_Å3_per_atom": 12.2, "magnetic_order": "antiferromagnetic", "kind_of_order_is_decided_in_this_method": true, "net_moment_μB_per_formula_unit": 0.0, "dimensions_of_bonding": 3, "is_polar": false, "nearest_neighbours_Å": {"Ge–F": 1.79, "Fe–F": 2.05}, "neighbours": {"Fe": "6 F (2 at 2.05, 2 at 2.08 and 2 at 2.10 Å) [FeF₆ octahedron]", "Ge": "6 F (2 at 1.79, 2 at 1.80 and 2 at 1.81 Å) [GeF₆ octahedron]", "F1": "1 Ge at 1.81 Å and 1 Fe at 2.05 Å (Ge–F–Fe 142°)", "F2": "1 Ge at 1.80 Å and 1 Fe at 2.08 Å (Ge–F–Fe 143°)", "F3": "1 Ge at 1.79 Å and 1 Fe at 2.10 Å (Ge–F–Fe 141°)"}, "shortest_distances_of_other_pairs_Å": {"Fe–Ge": 3.65}, "lowest_mixture_of_other_formulas": [{"formula": "GeF4", "space_group": "Cmce", "share_of_atoms": 0.625, "formation_energy_eV_per_atom": -2.549, "structure_is_from": "our own calculations"}, {"formula": "FeF2", "space_group": "P4_2/mnm", "share_of_atoms": 0.375, "formation_energy_eV_per_atom": -2.537, "structure_is_from": "the Materials Project"}], "energy_above_that_mixture_meV_per_atom": -101}, "notes_on_the_results": {"notes": ["DFT reaches this structure both by itself and after a learned potential has taken the relaxation's first steps. No distortion of lower symmetry was looked for, except any that an order of spins or orbitals brings, so the crystal may be unstable against one.", "Through its 6 F, Fe shares corners with 6 Ge. Through its 6 F, Ge shares corners with 6 Fe.", "The GeF₄ in the mixture lies 4 meV per atom below a measured form, which is in space group I-43m (COD 1530188).", "The relaxed crystal is itself among the listed phases, one from Alexandria.", "Occupations of the d shells' natural orbitals, out of 1 for each spin, with U = 2.5 eV on Fe: Fe, majority 1.00 × 3, 0.99 × 2 and minority 1.00, 0.08, 0.06, 0.02 × 2.", "The electrons with a U may settle in several states, and this is the lowest that a search found in this cell."]}, "run_times": {"relaxation_and_ground_state": ["The learned potential PET-OMat, first guess at the structure, which DFT may not use (8 atoms): 15 s on 4 vCPUs (AMD EPYC).", "r²SCAN+U single point, 16 runs: from 7 s (8 atoms, 5×5×5 k-mesh, light settings) to 22 s (8 atoms, 120 k-points, spin-polarised, light settings) on 4 vCPUs (AMD EPYC), summing to 4.6 min.", "r²SCAN+U single point, 8 runs (16 atoms, spin-polarised): from 9 s (54 k-points, light settings) to 23 s (224 k-points) on 16 vCPUs (AMD EPYC), summing to 90 s.", "r²SCAN+U search for the lowest filling of the orbitals, 3 runs (spin-polarised, light settings): from 18 s (16 atoms, 18 k-points) to 28 s (8 atoms, 3×3×3 k-mesh) on 4 vCPUs (AMD EPYC), summing to 74 s.", "r²SCAN+U relaxation, 3 runs (8 atoms, spin-polarised): from 13 s (60 k-points, 6 steps) to 26 s (108 k-points, 11 steps) on 16 vCPUs (AMD EPYC), summing to 62 s.", "r²SCAN+U single point with band energies, 2 runs (16 atoms, 224 k-points, spin-polarised): 22 s (bands at 7 k-points) and 31 s (bands at 189 k-points) on 16 vCPUs (AMD EPYC).", "Together these used 79 vCPU-minutes."]}}